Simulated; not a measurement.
{"step": "Ru(acac)2(CO)2* + O* → Ru(acac)2(CO)* + CO2*", "abbreviations": {"acac": "acetylacetonate, C5H7O2"}, "face": "Ru(0001)", "about": "Part of a network of reactions for the thermal atomic layer deposition of Ru on itself. The slab was cut from the crystal at rev-vdW-DF2's lattice (a = 2.711, c = 4.276 Å), and is 6.4 Å thick, with its lowest 50% of atoms held. In rev-vdW-DF2's tests of this slab with Cl, CO and an adatom, a finer k-mesh than the energies' moved an energy of adsorption by up to 0.01 eV (0.5%), a wider cell (where the site was the same) by 0.01 eV (0.6%), and more held layers by 0.07 eV (3.3%), where the percentages are of those energies' mean size.", "method": "Plane-wave PAW DFT in our DFT code. rev-vdW-DF2 made the structures and vibrations, from starts that learned potentials proposed, and r²SCAN+rVV10, optB88-vdW and RPBE are single points on those structures. optB88-vdW is close kin to rev-vdW-DF2, so their agreement shows little, and RPBE has no dispersion, so it binds large fragments too weakly. A star marks what is adsorbed. Each fragment is alone in its cell on a clean face, where a film that grows is crowded and rough. Energies are electronic, with no zero-point energy unless they say so. The slab is Ru100, with its lowest 50 atoms held, in a cell of 1.59 nm² by 27.5 Å, with a dipole correction. Its k-mesh is 2×2 shifted for structures and 3×3 shifted for energies, which are extrapolated from a Gaussian smearing of 0.2 eV. Each energy had a search for lower electronic states. rev-vdW-DF2's also tested for a magnet, and the other methods have spin only where it found one. Wavenumbers are with the slab held still, so by the reduced mass the stretch of a bond to one of its atoms is too low, by up to about half where that atom is much the lighter. Reactants and products are each at their lowest found, and apart, from runs that aren't among those timed here. For a metal complex that any cycle doses, a whole silane, H2, O2, O3 and N2O, that is only among the forms in which it lands from the gas. Atoms count as bonded within 1.22 times the sum of their covalent radii plus 0.1 Å, and hollows of different stacking aren't told apart.", "search": "The learned potential PET-MAD began 36 scans and 80 guesses with the bonds half made, and refined the lowest. Another learned potential climbed from 32 copies of the lowest tops. DFT tried 1 of the lowest paths, and a lower one may exist. Moves between sites and conformers are taken to be faster than the step. One calculator jumped between all these structures, which is the likely cause of any warning on its trajectory's energy.", "known_errors": ["Against 15 barriers of small molecules on Ru, Rh, Ir and NiAl, derived from measurements (three are those of functionals that match molecular beams, one of them RPBE), the mean absolute error was 0.41 eV (46% of the mean size) in rev-vdW-DF2, 0.50 (55%) in r²SCAN+rVV10, 0.35 (39%) in optB88-vdW and 0.16 (18%) in RPBE. On average rev-vdW-DF2 put the 7 from the gas 0.56 eV (77%) too low, the 5 splittings on the surface 0.29 eV (31%) too low and the 3 recombinations 0.28 eV (22%) too high. In rev-vdW-DF2, 29 differences between them of over 0.2 eV (0.87 on average) were 58% off, and 86% had the right sign. So rev-vdW-DF2 missed our pass mark (0.2 eV and 25%, with differences under 50% off and 85% right in sign). RPBE met it. Trends between faces are barely tested. No measured case had a halogen, a precursor or a large ligand, or was on Mo or a silicide.", "In all 26 whole reactions that were checked against tabulated enthalpies (of metal halides, carbonyls and RuO₄), all four methods put the way from the gaseous precursor to the film too far uphill, by a mean 1.6 to 1.9 eV a molecule (47% to 57% of the mean size). Their spread doesn't show this error, and how it's shared among the steps is unknown.", "A random 162 steps were searched again on PET-MAD alone, about three times as hard and from another seed. In rev-vdW-DF2 its top was over 0.1 eV lower (about 14% of a typical barrier) in 24, and that much higher in 11. Only 10 of the lower ones were converged saddles that lead to the products, and those were at most 0.5 eV lower.", "As a test of the program alone, VASP made r²SCAN+rVV10 single points on the same structures for 1099 steps of smaller fragments without spin. Its barriers differed from our DFT code's by a mean 0.004 eV (0.6% of their mean size), and by at most 0.03."], "outcome": "On the lowest proposed path DFT couldn't converge this step's saddle, so the barrier is only an estimate, which may be too high or too low. The top is no stationary point: DFT relaxed it with its reacting coordinates held where PET-MAD's path was highest, and with springs on any other bond within the adsorbate that was about to part. Its distances from the slab were held too, as a first relaxation slid away from that point or was otherwise unsound. ", "reaction_energy_eV": {"rev-vdW-DF2": -0.02, "r²SCAN+rVV10": -0.05, "optB88-vdW": 0.13, "RPBE": 0.77, "range": "0.82 eV, 338% of their mean size (0.18 eV without RPBE)", "signs": "differ"}, "in_rev-vdW-DF2": {"apart": {"Ru(acac)2(CO)2*": "Ru to 1 Ru; O to 1 Ru (×3); C to 1 Ru (×2); H to 1 Ru; C to 2 Ru", "O*": "O to 3 Ru", "Ru(acac)2(CO)*": "Ru to 2 Ru; C to 1 Ru (×4); O to 1 Ru (×3); H to 1 Ru", "CO2*": "O to 1 Ru (×2); C to 3 Ru"}, "at_the_top": {"bonds_to_the_slab_Å": {"Ru1–Ru(s)": [2.79, 2.92, 2.95], "C20–Ru(s)": [2.15], "O21–Ru(s)": [2.15], "C22–Ru(s)": [2.19], "C24–Ru(s)": [2.28], "O29–Ru(s)": [2.06], "C30–Ru(s)": [1.95, 2.07], "O34–Ru(s)": [1.95, 2.01, 2.03]}, "own_bonds_Å": {"C2–C6": 1.5, "Ru1–O7": 2.07, "C6–O7": 1.29, "C6–C8": 1.4, "C8–C10": 1.4, "C10–C11": 1.51, "Ru1–O15": 2.06, "C10–O15": 1.28, "C16–C20": 1.51, "Ru1–O21": 2.04, "C20–O21": 1.39, "C20–C22": 1.46, "C22–C24": 1.46, "C24–C25": 1.52, "Ru1–O29": 2.1, "C24–O29": 1.39, "C30–O31": 1.18, "Ru1–C32": 1.87, "C32–O33": 1.16}, "bader_charge_e": -1.92, "bader_charges_e": {"Ru1": 1.08, "C2": 0.0, "C6": 0.72, "O7": -1.09, "C8": -0.04, "C10": 0.74, "C11": 0.02, "O15": -1.06, "C16": 0.02, "C20": 0.42, "O21": -1.01, "C22": -0.13, "C24": 0.42, "C25": 0.03, "O29": -1.01, "C30": 0.72, "O31": -1.07, "C32": 0.93, "O33": -1.09, "O34": -0.84}, "work_function_eV": {"clean": 5.29, "with_it": 4.43}, "d_band_centre_of_the_bonded_atoms_when_clean_eV": -1.46, "largest_move_of_a_slab_atom_Å": 0.19, "wavenumbers_cm-1": "89i 7 25 44 68 72 75 85 94 98 112 131 158 169 179 191 212 214 222 225 239 242 250 252 259 276 283 299 333 352 362 370 402 416 419 428 433 444 481 505 519 534 536 555 564 580 599 642 647 672 774 778 822 881 917 930 937 982 993 998 1000 1010 1012 1013 1052 1133 1185 1195 1228 1250 1338 1339 1346 1350 1369 1375 1390 1404 1413 1415 1417 1422 1424 1437 1514 1522 1778 1964 2865 2890 2904 2950 2954 2972 2981 2992 2995 3013 3027 3049 3054 3108"}}, "notes": ["Ru(acac)2(CO)2* is taken as it lands from the gas, with no full bond from its Ru to the slab. A form with one may be much lower, and may be the one in which it lands on another face.", "Whatever has over nine atoms other than H is in a wider cell than the rest. Each energy is taken against its own cell's clean slab."], "run_times": ["a search for a fragment's poses with the learned potential PET-MAD (133 atoms): 1,183 s on 16 vCPUs (AMD EPYC).", "a search for a step's saddles with the learned potential PET-MAD (134 atoms): 6,657 s on 16 vCPUs (AMD EPYC).", "rev-vdW-DF2 search for a saddle and its ends in our DFT code, with the learned potential PET-MAD choosing the steps (134 atoms): 14,224 s on 16 vCPUs (AMD EPYC).", "rev-vdW-DF2 relaxation of a slab in our DFT code (100 atoms): 82 s on 16 vCPUs (AMD EPYC).", "rev-vdW-DF2 single point on a slab in our DFT code, with a search for lower electronic states, 3 runs (100 to 134 atoms): 43 to 1,503 s each on 16 vCPUs (AMD EPYC).", "r²SCAN+rVV10 single point on a slab in our DFT code, with a search for lower electronic states, 2 runs (100 to 134 atoms): 330 to 656 s each on 16 vCPUs (AMD EPYC).", "optB88-vdW single point on a slab in our DFT code, with a search for lower electronic states, 2 runs (100 to 134 atoms): 94 to 269 s each on 16 vCPUs (AMD EPYC).", "RPBE single point on a slab in our DFT code, with a search for lower electronic states, 2 runs (100 to 134 atoms): 73 to 195 s each on 16 vCPUs (AMD EPYC).", "searches for saddles and their ends with a learned potential, and not DFT (134 atoms): 22 s on one shared H100.", "rev-vdW-DF2 relaxation of a held top in our DFT code, with the learned potential PET-MAD choosing the steps (134 atoms): 277 s on 16 vCPUs (AMD EPYC).", "rev-vdW-DF2 force constants of an adsorbate by finite differences in our DFT code, 6 runs (134 atoms): 1,726 to 2,487 s each on 16 vCPUs (AMD EPYC)."]}